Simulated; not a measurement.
{"formula": "Y6ReO12", "space_group": "R-3", "property": "magnetic ground state among collinear orders", "method": {"name": "r²SCAN", "program": "dft", "known_error": "On insulators without a U in our tests, it told rightly whether a magnet has a net moment or is an antiferromagnet in 124 of 135, missed measured ordered moments by 0.4 μB on average, and gave an order to 9 of 22 that really have none. Its competing phases and elements may have used any of our builds. Put on one zero, their energies agreed within 0.13 meV per atom in nine of ten, but about one magnetic run in fifty ended in another state."}, "notes": ["The moments are spins alone, and a site's is that within a sphere whose radius is about 0.4 of its atom's shortest bond. That holds only a third to three quarters of a 4d or 5d ion's spin.", "The values with spin–orbit coupling rest on a further run, with no atom moved and the spins started along c. All the others leave it out.", "The magnetic orders were compared without spin–orbit coupling, which is strong on Re, and can change which is lowest."], "caution": "Some of these results are doubtful; see the notes after them.", "structure": {"cell": {"a": 9.765, "c": 9.3}, "sites": [["Y", "18f", 0.0422, 0.2542, 0.6446], ["Re", "3a", 0, 0, 0], ["O", "18f", 0.0322, 0.2237, 0.4004], ["O", "18f", 0.0387, 0.1842, 0.89]], "relaxed_in": "r²SCAN", "starting_structure": "a calculated one from the Open Quantum Materials Database"}, "values": {"magnetic_order": "ferromagnetic", "kind_of_order_is_decided_in_this_method": false, "net_moment_μB_per_formula_unit": 1.0, "magnetisation_T": 0.046, "site_moments_μB": {"Re": 0.46}, "with_spin_orbit": {"sizes_of_spin_moments_μB": {"Re": 0.41}, "net_spin_moment_μB_per_formula_unit": 0.89}, "without_it_on_the_same_k_points": {"sizes_of_spin_moments_μB": {"Re": 0.46}, "net_spin_moment_μB_per_formula_unit": 1.0}, "list_of_orders": [{"order": "spins opposed in 1/3 of the Re–Re pairs at 6.43 Å", "energy_meV_per_magnetic_atom": -0.1}, {"order": "parallel spins", "energy_meV_per_magnetic_atom": 0}, {"order": "spins opposed in all of the Re–Re pairs at 6.43 Å", "energy_meV_per_magnetic_atom": 0.0}, {"order": "spins opposed in 2/3 of the Re–Re pairs at 6.43 Å", "energy_meV_per_magnetic_atom": 0.2}]}, "ground_state": {"method": "r²SCAN", "program": "dft", "energy_above_hull_meV_per_atom": 0}, "notes_on_the_results": {"notes": ["By their coarse meshes of k-points, the list's energies can be several meV off.", "The lowest orders that were compared lie within 1 meV per magnetic atom of each other, so in this method the crystal would order only below about 10 K, if at all, unless other pairs of spins couple more strongly.", "The magnetic order is undecided, since the lowest states are too close to rank with confidence. One of them has opposed spins and no net moment, and the values are for another.", "No state is clearly lower than this one, of those found from five collinear starts. The list's distances and energies, per Re, are from rougher runs with fewer k-points, on the structure relaxed from parallel spins. With the full k-points, and relaxed only where that promised a gain, the best other state lies 0.1 meV per Re lower. That is so slight that parallel spins are shown by convention. In the rougher runs, an opposed order at 0.0 meV per Re has a gap in r²SCAN that is 0.08 eV wider than parallel spins'. The list leaves out the state without moments, which lies at +366.", "Without a U, the gap in r²SCAN of a compound with moments on an open d shell can be several times too narrow."]}}